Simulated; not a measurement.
{"formula": "C12H30N2O14", "space_group": "P-1", "property": "band gap", "method": {"name": "HSE06, without phonons or spin–orbit coupling, but for the values that name the coupling", "program": "dft", "known_error": "In our tests on crystals of molecules or rare-gas atoms, HSE06's gap was 2 to 4.6 eV narrower than our G₀W₀'s and 3.8 narrower than one measured band gap, though 0.3 above one edge of absorption."}, "notes": ["HSE06's band edges were sought on its k-mesh, at points where the ground state's bands lie at or near their edges, and where its own levels pointed to a narrower gap. So a place that symmetry doesn't fix is usually taken from those bands, and is only rough.", "Coordinates of k are in the reciprocal axes of the conventional cell."], "structure": {"cell": {"a": 7.291, "b": 7.565, "c": 9.474, "alpha": 73.29, "beta": 69.88, "gamma": 87.57}, "sites": [["C", "2i", 0.03, 0.1108, 0.2609], ["C", "2i", 0.0404, 0.726, 0.6798], ["C", "2i", 0.0763, 0.1314, 0.8084], ["C", "2i", 0.2507, 0.2019, 0.8306], ["C", "2i", 0.2556, 0.648, 0.4576], ["C", "2i", 0.4086, 0.726, 0.2988], ["H", "2i", 0.0548, 0.875, 0.0886], ["H", "2i", 0.0582, 0.0007, 0.3544], ["H", "2i", 0.0516, 0.2271, 0.7054], ["H", "2i", 0.0794, 0.3315, 0.3419], ["H", "2i", 0.0844, 0.6191, 0.7658], ["H", "2i", 0.1264, 0.6, 0.441], ["H", "2i", 0.1683, 0.1524, 0.1616], ["H", "2i", 0.2179, 0.3263, 0.8698], ["H", "2i", 0.2931, 0.0962, 0.9183], ["H", "2i", 0.308, 0.5294, 0.5289], ["H", "2i", 0.3108, 0.0148, 0.4735], ["H", "2i", 0.3664, 0.8567, 0.2344], ["H", "2i", 0.3743, 0.1611, 0.5399], ["H", "2i", 0.4243, 0.6277, 0.2311], ["H", "2i", 0.4888, 0.2495, 0.3079], ["O", "2i", 0.1144, 0.9547, 0.7846], ["O", "2i", 0.2024, 0.7869, 0.5359], ["O", "2i", 0.2687, 0.5725, 0.0365], ["O", "2i", 0.3462, 0.1462, 0.4495], ["O", "2i", 0.4113, 0.6458, 0.7844], ["O", "2i", 0.4094, 0.2444, 0.6838], ["O", "2i", 0.4684, 0.8178, 0.9176], ["N", "2i", 0.3816, 0.6818, 0.9205]], "relaxed_in": "r²SCAN+rVV10", "starting_structure": "a measured one from the Crystallography Open Database"}, "values": {"band_gap_eV": 5.07, "gap_type": "direct", "valence_top_at": "near k = (0.36, 0.21, 0.24)", "conduction_bottom_at": "near k = (0.36, 0.21, 0.24)", "least_direct_gap_eV": 5.07, "band_gap_with_spin_orbit_eV": 5.07}, "ground_state": {"method": "r²SCAN+rVV10", "program": "dft", "energy_above_hull_meV_per_atom": 354, "band_gap_eV": 3.72, "magnetic_order": "none"}, "notes_on_the_results": {"notes": ["The conduction bands are as low at a point near k = (0.11, 0.16, −0.08), to within 0.01 eV.", "Spin–orbit coupling doesn't change the gap in r²SCAN on this structure, and so is taken not to change HSE06's.", "The remaining notes are on the crystal's structure and ground state.", "Its volume ends 7% smaller than in the measured structure from which it began. The calculation leaves out thermal and zero-point expansion."]}, "run_times": {"this_property": ["HSE06 single point with band energies (58 atoms, 12 k-points, bands at 9 k-points): 26 s on 16 vCPUs (AMD EPYC).", "r²SCAN single point, 2 runs (58 atoms): 9 s (36 k-points) and 20 s (96 k-points) on 16 vCPUs (AMD EPYC).", "r²SCAN single point with band energies, 2 runs (58 atoms, 36 k-points): 11 s (bands at 31 k-points) and 26 s (bands at 108 k-points) on 16 vCPUs (AMD EPYC).", "r²SCAN+SOC single point with band energies (58 atoms, 36 k-points, with a search for the band edges over many further k-points): 22 s on 16 vCPUs (AMD EPYC).", "Together these used 30 vCPU-minutes.", "Of these, the runs added for a study of the band edges with spin–orbit coupling (methods run: r²SCAN, r²SCAN+SOC) used 23 vCPU-minutes.", "A calculation may also rest on runs that weren't added for it."]}}